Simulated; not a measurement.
{"formula": "Sr2ZnGa3", "space_group": "Fmmm", "property": "Bader charges", "method": {"name": "r²SCAN, with Bader's analysis of the density", "program": "our DFT code", "known_error": "In our tests on over 100 crystals, our DFT code's and VASP's mean charges of an element differed by 0.01 e in the median, and by about 0.3 e at most, in perchlorates, where our DFT code's match a calculation with all the electrons."}, "notes": ["A Bader charge is not an oxidation state: in a salt it's usually smaller, and in an alloy it also counts how the atoms share the space.", "Our own script averages the atoms' charges, and gives any maximum of the density on a bond between two like atoms of a non-metal or metalloid to those atoms.", "Electrons between the atoms, as in an electride, count as an atom's unless the density has a maximum there."], "values": {"mean_charges_e": {"Sr": 1.38, "Zn": -0.52, "Ga": -0.75}, "mean_basin_volumes_Å3": {"Sr": 20.9, "Zn": 25.4, "Ga": 28.8}}, "structure": {"cell": {"a": 8.707, "b": 9.377, "c": 15.058}, "sites": [["Sr", "8f", 0.25, 0.25, 0.25], ["Sr", "8h", 0, 0.2476, 0], ["Zn", "8i", 0, 0, 0.1669], ["Ga", "8i", 0, 0, 0.3336], ["Ga", "16n", 0.2489, 0, 0.4172]], "relaxed_in": "r²SCAN", "starting_structure": "a calculated one, made by putting other elements into a structure from the Materials Project or the Crystallography Open Database and relaxing it with the learned potential PET-OMat"}, "ground_state": {"method": "r²SCAN", "program": "our DFT code", "energy_above_hull_meV_per_atom": 17, "magnetic_order": "none"}, "run_times": {"this_property": ["Our DFT code, r²SCAN single point with Bader charges (12 atoms, 288 k-points): 17 s on 16 vCPUs (AMD EPYC)."]}}